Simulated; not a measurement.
{"material": "amorphous Ga₁O₀.₉₁N₀.₃₉ on 4H-SiC", "family": "amorphous insulators on GaN and silicon carbide", "design": {"channel": "4H-SiC", "host": "Ga", "guest": null, "share": 0.4, "nitrogen": 0.3}, "what": "one cell of amorphous Ga₁O₀.₉₁N₀.₃₉", "formula": "Ga56N22O51", "method": "Quenched from the melt with the learned potential PET-MAD, which also gave the vibrations, and relaxed with its cell in r²SCAN (our DFT code). The gap with vibrations is from one snapshot, so its difference from the gap at rest is noisy. A gap is at Γ. It passes over one filled level for every 20 anions, and up to as many empty ones that are spread over fewer than ten atoms. The optical permittivity is from r²SCAN in VASP.", "check_against_measurements": {"summary": "Barriers for holes were compared with 18 photoemission values from three groups, mostly of simple oxides on GaN. A change of insulator within one group's values was 0.63 eV off, against 1.03 eV for predicting no change, but among the metal oxides alone it was hardly better than predicting no change. Barriers for electrons failed the same check (1.6 eV off, no better than no change), and oxynitrides, the interface's own dipole and the other properties are unchecked.", "properties": {"barrier for holes": {"bar": "missed, with an error in a change of 0.63 eV, where 0.5 was allowed and predicting no change gives 1.03", "least_change_taken_as_resolved": "0.65 eV"}}, "failed": {"barrier for electrons": "an error in a change of 1.63 eV, against a bar of 0.50 and 1.60 for predicting no change"}}, "known_limit": "Against 12 measured cases on GaN and SiC, ten of this method's conduction edges were within about 0.8 eV, as often high as low. MgO's was about 3 eV too low, and that of an oxide of Al and Ti 1.5 eV too high. So a change in the barrier for electrons between insulators was no better than predicting none.", "caveats": ["By our own rule, a cell is partly crystallised if its cations' strongest Bragg peak is over half a perfect crystal's. Glassy ones have 0.15 to 0.4 of it, and some lie between.", "The hybrid's gaps of these glasses can miss those of real films by about 2 eV either way. Silica's is 9.9 eV against a measured 8.9 (Afanas'ev and Stesmans, 2000), and MgO's barriers on GaN are 2.3 eV for holes and 0.1 for electrons, against a measured 1.2 and 2.8 (Supardan and colleagues, 2019)."], "quench_ps": 14.7, "partly_crystallised": false, "density_g_cm3": 4.954, "optical_permittivity_zz": 3.995, "gap_ev": {"r2scan": 1.542, "hse06": 2.476, "dielectric_dependent_pbe0": 3.204, "dielectric_dependent_pbe0_with_vibrations": 3.176}, "cations": {"Ga": {"anions_around": 4.089, "median_bond_angstrom": 1.898}}, "largest_force_left_ev_angstrom": 0.055, "structure_from_learned_potential": {"lattice_angstrom": [[11.896, 0.0, 0.0], [0.0, 11.896, 0.0], [0.0, 0.0, 11.896]], "sites_fractional": [["O", 0.1235, 0.2783, 0.3944], ["O", 0.9099, 0.3384, 0.7956], ["Ga", 0.4993, 0.3279, 0.348], ["N", 0.752, 0.1783, 0.4484], ["O", 0.5965, 0.6087, 0.5469], ["Ga", 0.8835, 0.7989, 0.8493], ["O", 0.5545, 0.0817, 0.5839], ["O", 0.9341, 0.873, 0.4125], ["O", 0.5071, 0.3765, 0.1915], ["Ga", 0.6866, 0.5207, 0.8447], ["O", 0.659, 0.8026, 0.1127], ["Ga", 0.0197, 0.3908, 0.3493], ["O", 0.3698, 0.1629, 0.1003], ["Ga", 0.7609, 0.3374, 0.4531], ["O", 0.6986, 0.3648, 0.8654], ["Ga", 0.4872, 0.8845, 0.7821], ["O", 0.8246, 0.5307, 0.1851], ["Ga", 0.7613, 0.1131, 0.5843], ["Ga", 0.1436, 0.7999, 0.0124], ["O", 0.7469, 0.697, 0.3552], ["Ga", 0.3744, 0.7101, 0.1677], ["Ga", 0.1255, 0.3007, 0.1018], ["Ga", 0.9325, 0.6207, 0.6626], ["Ga", 0.2697, 0.459, 0.2697], ["O", 0.4642, 0.3948, 0.9792], ["N", 0.7369, 0.0164, 0.9891], ["Ga", 0.8574, 0.5794, 0.3503], ["N", 0.5619, 0.5172, 0.752], ["N", 0.9115, 0.0361, 0.5999], ["Ga", 0.4353, 0.0838, 0.2186], ["Ga", 0.3965, 0.3128, 0.0945], ["N", 0.8754, 0.4252, 0.3899], ["O", 0.8547, 0.6185, 0.5346], ["N", 0.9454, 0.0992, 0.8515], ["O", 0.5245, 0.9959, 0.1265], ["N", 0.0595, 0.532, 0.7326], ["O", 0.1276, 0.4995, 0.3184], ["O", 0.494, 0.272, 0.7708], ["Ga", 0.5911, 0.4616, 0.5916], ["Ga", 0.5077, 0.6639, 0.7283], ["Ga", 0.8545, 0.8823, 0.6307], ["Ga", 0.5637, 0.2991, 0.902], ["O", 0.8363, 0.289, 0.0287], ["Ga", 0.7835, 0.8524, 0.3609], ["Ga", 0.7888, 0.0437, 0.8379], ["Ga", 0.2397, 0.0622, 0.0966], ["Ga", 0.1388, 0.3973, 0.6856], ["N", 0.3553, 0.3913, 0.3839], ["O", 0.3131, 0.164, 0.5335], ["O", 0.9806, 0.6668, 0.314], ["N", 0.5213, 0.0238, 0.837], ["O", 0.7448, 0.8434, 0.5292], ["N", 0.3402, 0.6026, 0.7962], ["Ga", 0.552, 0.1323, 0.7291], ["Ga", 0.9801, 0.0125, 0.4572], ["Ga", 0.5692, 0.8728, 0.2169], ["O", 0.8311, 0.5714, 0.7888], ["O", 0.207, 0.4248, 0.5517], ["O", 0.4388, 0.8104, 0.2602], ["O", 0.2657, 0.3762, 0.7816], ["Ga", 0.4408, 0.0702, 0.4847], ["N", 0.0911, 0.3024, 0.9523], ["Ga", 0.5508, 0.4875, 0.0832], ["N", 0.1495, 0.9944, 0.7076], ["Ga", 0.2441, 0.9941, 0.8502], ["Ga", 0.8149, 0.6036, 0.0474], ["Ga", 0.3559, 0.7817, 0.5627], ["N", 0.7231, 0.1506, 0.7341], ["Ga", 0.7489, 0.1633, 0.0615], ["Ga", 0.7156, 0.6888, 0.5128], ["N", 0.1625, 0.9659, 0.9959], ["Ga", 0.0212, 0.0995, 0.7101], ["O", 0.1084, 0.2383, 0.7054], ["O", 0.0099, 0.3487, 0.1931], ["N", 0.34, 0.9338, 0.49], ["O", 0.2954, 0.7525, 0.0375], ["N", 0.1369, 0.0272, 0.4304], ["N", 0.6689, 0.5577, 0.0002], ["O", 0.4873, 0.6266, 0.1021], ["Ga", 0.9495, 0.2448, 0.9203], ["O", 0.1291, 0.7506, 0.8594], ["Ga", 0.1917, 0.6339, 0.757], ["Ga", 0.1067, 0.8367, 0.7187], ["Ga", 0.2261, 0.0287, 0.5645], ["Ga", 0.1103, 0.1422, 0.323], ["O", 0.1521, 0.1641, 0.1761], ["N", 0.8631, 0.894, 0.2087], ["O", 0.747, 0.136, 0.2134], ["O", 0.2608, 0.3767, 0.1365], ["Ga", 0.5735, 0.0364, 0.9809], ["Ga", 0.7665, 0.3047, 0.7403], ["O", 0.3358, 0.6559, 0.4753], ["Ga", 0.8832, 0.0529, 0.2149], ["O", 0.9445, 0.1042, 0.0845], ["O", 0.4318, 0.433, 0.6033], ["Ga", 0.6608, 0.1077, 0.3445], ["O", 0.2778, 0.6079, 0.2262], ["O", 0.1528, 0.8085, 0.3045], ["O", 0.2999, 0.0032, 0.2335], ["Ga", 0.3634, 0.7266, 0.8992], ["Ga", 0.0109, 0.0187, 0.9759], ["O", 0.9462, 0.8792, 0.968], ["Ga", 0.5968, 0.7059, 0.0056], ["O", 0.7838, 0.9006, 0.7746], ["N", 0.5009, 0.1529, 0.3456], ["Ga", 0.3438, 0.5111, 0.504], ["O", 0.2824, 0.1357, 0.8901], ["O", 0.9569, 0.1124, 0.3343], ["Ga", 0.1283, 0.6501, 0.2568], ["O", 0.9307, 0.5064, 0.9962], ["Ga", 0.8906, 0.406, 0.1177], ["Ga", 0.994, 0.8159, 0.2644], ["Ga", 0.7981, 0.8778, 0.0607], ["O", 0.2031, 0.7463, 0.6402], ["Ga", 0.406, 0.4509, 0.7627], ["N", 0.9551, 0.7775, 0.7053], ["O", 0.3298, 0.8702, 0.83], ["Ga", 0.9522, 0.4814, 0.8455], ["Ga", 0.2451, 0.9187, 0.3582], ["O", 0.6541, 0.9445, 0.3309], ["O", 0.0653, 0.7298, 0.1257], ["O", 0.599, 0.1964, 0.0124], ["Ga", 0.1982, 0.2519, 0.8469], ["O", 0.7291, 0.3783, 0.6105], ["N", 0.4827, 0.7962, 0.652], ["N", 0.522, 0.7522, 0.8792], ["O", 0.8007, 0.7371, 0.9684], ["O", 0.6102, 0.3903, 0.4319], ["Ga", 0.2583, 0.2976, 0.4759]]}, "structure_after_r2scan": {"lattice_angstrom": [[12.066, -0.172, 0.112], [-0.172, 11.821, 0.068], [0.112, 0.068, 11.823]], "sites_fractional": [["O", 0.1168, 0.2789, 0.4001], ["O", 0.9079, 0.3354, 0.7981], ["Ga", 0.4947, 0.3287, 0.3496], ["N", 0.7479, 0.1794, 0.4506], ["O", 0.6112, 0.612, 0.57], ["Ga", 0.8875, 0.7985, 0.8521], ["O", 0.5457, 0.075, 0.582], ["O", 0.934, 0.866, 0.4082], ["O", 0.5023, 0.375, 0.1911], ["Ga", 0.6833, 0.518, 0.8446], ["O", 0.6573, 0.8031, 0.1112], ["Ga", 0.0164, 0.3901, 0.3517], ["O", 0.3697, 0.1595, 0.0979], ["Ga", 0.753, 0.3391, 0.4573], ["O", 0.696, 0.3628, 0.8678], ["Ga", 0.4885, 0.8862, 0.7764], ["O", 0.8185, 0.5241, 0.185], ["Ga", 0.7793, 0.1137, 0.5831], ["Ga", 0.1545, 0.8041, 0.0114], ["O", 0.7486, 0.6928, 0.3558], ["Ga", 0.3757, 0.7111, 0.1644], ["Ga", 0.1241, 0.2979, 0.1022], ["Ga", 0.9349, 0.6214, 0.6634], ["Ga", 0.266, 0.4609, 0.2701], ["O", 0.4612, 0.3904, 0.9766], ["N", 0.7373, 0.0187, 0.9913], ["Ga", 0.8552, 0.5749, 0.3439], ["N", 0.5547, 0.5173, 0.7598], ["N", 0.9179, 0.0343, 0.5979], ["Ga", 0.4362, 0.0818, 0.2165], ["Ga", 0.3907, 0.3117, 0.0958], ["N", 0.8717, 0.4219, 0.3886], ["O", 0.8614, 0.616, 0.5341], ["N", 0.9479, 0.0971, 0.8508], ["O", 0.5266, 0.9947, 0.1282], ["N", 0.0557, 0.5333, 0.734], ["O", 0.1264, 0.5003, 0.3228], ["O", 0.5088, 0.2684, 0.7583], ["Ga", 0.5853, 0.4562, 0.6022], ["Ga", 0.5322, 0.6701, 0.713], ["Ga", 0.8565, 0.8814, 0.6339], ["Ga", 0.5575, 0.2953, 0.8972], ["O", 0.8383, 0.2866, 0.0311], ["Ga", 0.7851, 0.8517, 0.3567], ["Ga", 0.7927, 0.0423, 0.8393], ["Ga", 0.2393, 0.0599, 0.1018], ["Ga", 0.1364, 0.4017, 0.6868], ["N", 0.3524, 0.3933, 0.3831], ["O", 0.31, 0.1668, 0.5304], ["O", 0.9769, 0.6624, 0.3032], ["N", 0.5281, 0.0222, 0.8359], ["O", 0.7504, 0.8426, 0.5311], ["N", 0.323, 0.6026, 0.8134], ["Ga", 0.5614, 0.1288, 0.7234], ["Ga", 0.9831, 0.0036, 0.4547], ["Ga", 0.5708, 0.8717, 0.2185], ["O", 0.8279, 0.5687, 0.7879], ["O", 0.2043, 0.4286, 0.5505], ["O", 0.4416, 0.8055, 0.262], ["O", 0.2632, 0.3803, 0.7771], ["Ga", 0.4363, 0.0715, 0.4835], ["N", 0.0932, 0.2972, 0.9519], ["Ga", 0.5449, 0.4865, 0.08], ["N", 0.1496, 0.9959, 0.7086], ["Ga", 0.2498, 0.9979, 0.847], ["Ga", 0.8092, 0.5981, 0.0464], ["Ga", 0.3528, 0.7829, 0.5644], ["N", 0.7306, 0.1465, 0.7307], ["Ga", 0.7398, 0.1666, 0.0622], ["Ga", 0.7289, 0.687, 0.5145], ["N", 0.166, 0.9704, 0.9934], ["Ga", 0.0245, 0.0997, 0.7095], ["O", 0.1077, 0.241, 0.7024], ["O", 0.0107, 0.3496, 0.1938], ["N", 0.3347, 0.9348, 0.4914], ["O", 0.3033, 0.7622, 0.0349], ["N", 0.1369, 0.0261, 0.4301], ["N", 0.6648, 0.5577, 0.9998], ["O", 0.4825, 0.6256, 0.0956], ["Ga", 0.951, 0.2409, 0.9232], ["O", 0.123, 0.7552, 0.8626], ["Ga", 0.184, 0.636, 0.7677], ["Ga", 0.1078, 0.8378, 0.7183], ["Ga", 0.2238, 0.0304, 0.5641], ["Ga", 0.1072, 0.1436, 0.3263], ["O", 0.1568, 0.1643, 0.181], ["N", 0.8632, 0.8945, 0.207], ["O", 0.7484, 0.1366, 0.2142], ["O", 0.2588, 0.3757, 0.1381], ["Ga", 0.5762, 0.0329, 0.9799], ["Ga", 0.7657, 0.3037, 0.7431], ["O", 0.3376, 0.6592, 0.4724], ["Ga", 0.8834, 0.0566, 0.2113], ["O", 0.9573, 0.1068, 0.0848], ["O", 0.4269, 0.4451, 0.6073], ["Ga", 0.6594, 0.1061, 0.3469], ["O", 0.2737, 0.6099, 0.2219], ["O", 0.1472, 0.8062, 0.3136], ["O", 0.3015, 0.9976, 0.2333], ["Ga", 0.3702, 0.7283, 0.8948], ["Ga", 0.0158, 0.0187, 0.975], ["O", 0.9427, 0.8824, 0.9701], ["Ga", 0.5973, 0.7067, 0.0015], ["O", 0.7877, 0.8976, 0.7782], ["N", 0.5013, 0.1528, 0.3434], ["Ga", 0.3408, 0.5135, 0.5028], ["O", 0.2919, 0.1424, 0.8724], ["O", 0.9563, 0.1077, 0.3351], ["Ga", 0.1283, 0.6524, 0.2596], ["O", 0.9276, 0.5074, 0.9965], ["Ga", 0.8925, 0.4043, 0.1201], ["Ga", 0.9929, 0.8143, 0.2574], ["Ga", 0.7978, 0.8788, 0.0605], ["O", 0.2031, 0.7457, 0.6437], ["Ga", 0.3954, 0.4711, 0.7675], ["N", 0.9567, 0.7786, 0.7058], ["O", 0.3327, 0.8738, 0.8268], ["Ga", 0.9459, 0.4803, 0.8454], ["Ga", 0.2416, 0.9175, 0.3613], ["O", 0.6566, 0.942, 0.3314], ["O", 0.0729, 0.7378, 0.1264], ["O", 0.596, 0.1949, 0.0111], ["Ga", 0.199, 0.2525, 0.8434], ["O", 0.7246, 0.3801, 0.6145], ["N", 0.4811, 0.7985, 0.6466], ["N", 0.5279, 0.7528, 0.8717], ["O", 0.8012, 0.735, 0.9705], ["O", 0.6039, 0.3906, 0.4379], ["Ga", 0.252, 0.2995, 0.477]]}, "run_times": ["r²SCAN and HSE06 on the channel's crystal in our DFT code (8 atoms): 8 s on 16 vCPUs (Intel Xeon).", "melt, quench and vibrations of the glass with PET-MAD, 6 runs (129 atoms): 2,944 to 3,300 s each on 4 vCPUs (AMD EPYC).", "r²SCAN relaxation of the glass in our DFT code, 6 runs (129 atoms): 248 to 1,184 s each on 16 vCPUs (Intel Xeon).", "levels of the glass in our DFT code, once with HSE06 and twice with dielectric-dependent PBE0, 6 runs (129 atoms): 490 to 1,210 s each on 16 vCPUs (AMD EPYC, Intel Xeon).", "melt and quench of the insulator on the channel with PET-MAD, 10 runs (303 atoms): 1,044 to 2,147 s each on 16 vCPUs (AMD EPYC).", "r²SCAN relaxation of the stack in our DFT code, 10 runs (399 atoms): 216 to 595 s each on 16 vCPUs (Intel Xeon)."]}